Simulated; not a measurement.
{"formula": "BaSrPdAg", "space_group": "F-43m", "property": "optical response and colour of a metal", "method": {"name": "r²SCAN", "program": "dft", "known_error": "In our tests on 21 metals, its reflectance near 633 nm missed the measured one by 4 percentage points in the median, but by 19 to 28 in copper, TiN and AuAl₂, and in an earlier test by 38 in VN."}, "notes": ["The spectrum is that of independent particles, without local fields or spin–orbit coupling. The free electrons' damping isn't calculated, but taken as 0.1 eV. The transitions between bands are smeared by 0.1 eV, and their lifetimes, which would smooth peaks and dips, are left out.", "A reflectance is a flat surface's at normal incidence, and the colour is that of its mirror reflection in daylight. They and ε are means over polarisations. The film is free-standing and has that mean ε, and the sunlight is AM1.5G. The sphere is far smaller than the wavelength, and a value for a range is a mean over photon energy. The dip is the lowest clear local minimum from 390 to 750 nm, and its place is only rough.", "r²SCAN puts the filled d bands of Ag too high, so any transitions from them begin too low, in a true metal by some tenths of an eV.", "The lowest plasmon is taken as the first energy at which ε₁ rises through zero with an ε₂ under 2, or under 5 if that zero is sharp. The strongest peak of energy loss can lie far higher."], "values": {"unscreened_plasma_energy_of_free_electrons_eV": 4.13, "lowest_plasmon_eV": 1.13, "interband_onset_eV": null, "width_of_clear_window_above_plasmon_eV": 0.0, "reflectance_percent": {"450 nm": 50, "550 nm": 47, "633 nm": 46, "650 nm": 47}, "permittivity_at_633_nm": {"ε1": 1.1, "ε2": 13}, "dip_in_reflectance": {"wavelength_nm": 610, "reflectance_percent": 45}, "interband_ε2": {"0.5 eV": 20, "0.75 eV": 5.3, "1 eV": 2.6, "1.25 eV": 4.6, "1.5 eV": 14, "2 eV": 13, "3 eV": 8.9, "5 eV": 3.0}, "colour_CIELAB": {"L*": 74, "a*": -1, "b*": -3, "C*": 3}, "sunlight_absorbed_by_an_opaque_piece_percent": 50, "daylight_through_a_10_nm_film_percent": 31, "absorption_of_a_small_sphere_in_water_um2_per_um3": {"400 to 700 nm": 21, "700 to 1350 nm": 10}, "mean_interband_ε2_from_800_to_2500_nm": 6.9}, "structure": {"cell": {"a": 7.778}, "sites": [["Ba", "4a", 0, 0, 0], ["Sr", "4b", 0.5, 0.5, 0.5], ["Pd", "4c", 0.25, 0.25, 0.25], ["Ag", "4d", 0.75, 0.75, 0.75]], "relaxed_in": "r²SCAN", "starting_structure": "a calculated one from the Alexandria database"}, "ground_state": {"method": "r²SCAN", "program": "dft", "energy_above_hull_meV_per_atom": 82, "magnetic_order": "none"}, "notes_on_the_results": {"notes": ["With the transitions between bands, the lowest plasmon lies at 1.13 eV, where the mean ε₁ rises through zero and ε₂, with the free electrons' part, is 4.0. With such a loss a zero counts only if its width is under a fifth of its energy, and this one's width is 0.17 eV, which depends on the assumed damping.", "Up to 8 eV, the mean ε₂ of the transitions between bands has local peaks of 18 at 1.7 eV and 5.4 at 5.3 eV. It is already over 1 at 0.3 eV, the lowest energy that is looked at, so no onset is given. It is over 1 at the plasmon, so no clear window, in which it would stay under 1, opens there.", "Between 0.5 and 5 eV, a small sphere of it in water absorbs with its most prominent peak at 4.50 eV, where its cross-section for each volume is 93 μm² per μm³ and ε is −1.0 + 3.3i. The sphere's plasmon needs ε₁ near −3.5 and a small ε₂."]}, "run_times": {"this_property": ["r²SCAN single point with independent-particle optics (4 atoms, 8×8×8 k-mesh, 78 bands, k·p interpolation between the k-points): 47 s on 4 vCPUs (Intel Xeon)."]}}